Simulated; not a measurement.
{"step": "the O vacancy + H₂ → 2 H on its cations", "site": "a vacancy of O", "place": "6.5 Å into the amorphous In₂O₃ from interface 1, amorphous In₂O₃ under amorphous HfO₂", "stack": "amorphous HfO₂ on amorphous In₂O₃", "series": ["the reactions of one O vacancy (at O86, a vacancy of O) in a stack of amorphous HfO₂ on amorphous In₂O₃, by the reagent", "the step the O vacancy + H₂ → 2 H on its cations, at the O vacancy of amorphous In₂O₃ in a stack of amorphous HfO₂ on amorphous In₂O₃, by its depth at interface 1, amorphous In₂O₃ under amorphous HfO₂"], "model": "The clean cell has 250 atoms and is 11.0 × 11.0 Å in the plane. It repeats 14 Å of amorphous In₂O₃ and 12 Å of amorphous HfO₂, with no vacuum. The periodic stack has 14 Å of amorphous In₂O₃ and 12 Å of amorphous HfO₂, with two abrupt interfaces and no hydrogen. Both glasses were melted and quenched together, with walls to keep their cations from mixing, on the learned potential NEP89, and then annealed on the learned potential PET-MAD, while a restraint kept the layers from polarising along the normal. This one was chosen from 8 that r²SCAN relaxed, by their energies, gaps, built-in fields and odd coordinations. r²SCAN aged it by keeping whichever of 420 local disturbances lowered it without ordering the glass further, and relaxed its atoms and its period at a fixed area. It is one model of many possible local structures.", "method": "Plane-wave PAW DFT in our DFT code, with waves that fade out about a cutoff of 510 eV and end at 561, the one k-point (¼, ¼, ¼) and 0.01 eV of Gaussian smearing. A model of springs sketched routes for this step, with its possible partners and the sides from which they meet. PET-MAD and another learned potential followed those, and proposed 2 routes. The meta-GGA r²SCAN took a single point at each one's top, and relaxed the ends of each, with all atoms free in a fixed lattice. It ran a climbing-image nudged elastic band of five inner images on 1 of them. The screened hybrid HSE06 then relaxed that route's ends and band again. The values in the double range-separated hybrid HISS are single points on HSE06's structures. The values in r²SCAN+rVV10 and the GGA RPBE are single points on r²SCAN's structures. The periodic images of each stage's fitted dipole are removed by this study's own model of layered dielectrics. Every functional's start, top and end were solved with a search for lower electronic states. This is one step at one site of one model, and another mechanism can be lower. The energies have no vibrations, tunnelling or temperature.", "known_errors": "Against 10 measured activation energies of H₂'s reaction with dangling bonds and of the H's loss, with zero-point terms, HSE06 was 0.35 eV off on average (16% of their size). That missed our marks, but beat predicting no change between like cases. The others' mean misses were: HISS 0.36 eV (17%), r²SCAN 0.39 eV (18%). At the Si and Ge of a channel, its barriers counted from H₂ in the gas were on average 0.33 eV too low (21%), and its energies to free an H atom 0.48 eV too high (18%). Some of the measured barriers count from H₂ dissolved in the oxide, which could move that first error by 0.1 eV (6%) either way. Those are all in Si, SiGe, SiC or SiO₂, and no other material's, passivant's or step's energy was checked. In 162 cases drawn at random, a wider search from another seed found a top over 0.1 eV lower in r²SCAN for 11, by up to 1.05 eV (65% of its barrier). In 124 cases, VASP's r²SCAN barrier on the same structures differed by 0.01 eV on average (0.9%). A site alone was relaxed once from the clean stack's structure, with no search for lower forms. ", "notes": ["In HSE06 the program warned that an end may lie above its minimum, which would make the barrier from it too low.", "In HSE06 the path passes a well of at least 0.38 eV, so it is more than one step, and only one of its tops was climbed.", "In HSE06 the path dips at least 0.07 eV under its end on that side of the top, so the barrier from that dip is higher.", "In r²SCAN the path passes a well of at least 0.39 eV, so it is more than one step, and only one of its tops was climbed.", "The two paths differ in whether In13–O174, In24–O61, In42–O81, In51–O83, In38–O126, In13–O90 and In51–O61 change, so some of the functionals' spread may come from that.", "In HSE06, HISS, r²SCAN, r²SCAN+rVV10 and RPBE the start has two electrons in the stack's own bands, or on atoms further from the site. Its energy then may depend on this thin cell, so no barrier or reaction energy uses it."], "conventions": "The reaction energy is the end's less the start's. Each is this route's own local minimum, with the reactants or the products side by side, and their lowest form can lie well under it. Atoms keep their numbers in the clean stack, but for added ones and the site's own H, which follow those, and z runs across the layers. Each near atom is given in one periodic image, so a bond may cross the cell's edge. An IAO charge is an atom's charge in our DFT code's intrinsic atomic orbitals.", "bonds_in_HSE06": {"broken": ["In13–O174", "In24–O61", "In34–O217", "In42–O81", "In51–O83", "H251–H252"], "formed": ["In13–O90", "In13–O217", "In30–H251", "In51–O61", "In52–H252"]}, "reverse_barrier_eV": {"HSE06": 0.79, "HISS": 0.95, "r²SCAN": 0.71, "r²SCAN+rVV10": 0.71, "RPBE": 0.58}, "eV over the neutral site alone and H₂ in the gas": {"top": {"HSE06": 1.29, "HISS": 1.19, "r²SCAN": 1.18, "r²SCAN+rVV10": 1.09, "RPBE": 1.68}, "end": {"HSE06": 0.51, "HISS": 0.23, "r²SCAN": 0.47, "r²SCAN+rVV10": 0.38, "RPBE": 1.1}}, "paths": {"HSE06": {"distance_along_it_angstrom": [0.0, 1.09, 2.19, 3.38, 4.89, 6.5, 7.85], "uncorrected_energy_eV": [0.0, 0.12, 0.58, -0.28, 0.02, 0.1, -0.2], "lengths_angstrom": {"In4–H251": [4.11, 3.78, 3.24, 3.24, 3.07, 2.98, 3.25], "In13–O90": [2.88, 2.93, 2.94, 2.87, 2.28, 2.21, 2.25], "In13–O174": [2.21, 2.21, 2.21, 2.22, 2.86, 3.06, 3.44], "In13–O217": [4.16, 4.21, 4.26, 4.18, 3.62, 3.04, 2.18], "In24–O61": [2.35, 2.36, 2.33, 2.37, 2.99, 3.05, 3.07], "In30–H251": [2.88, 3.19, 3.02, 3.24, 2.9, 1.88, 1.74], "In34–O217": [2.3, 2.27, 2.23, 2.23, 2.33, 2.42, 3.5], "In34–H251": [2.57, 2.48, 2.08, 1.88, 1.78, 1.89, 2.23], "In42–O81": [2.43, 2.39, 2.39, 2.53, 2.74, 2.75, 2.75], "In51–O61": [3.15, 3.16, 3.2, 3.13, 2.38, 2.32, 2.34], "In51–O83": [2.31, 2.32, 2.28, 2.35, 2.89, 2.89, 2.87], "In52–H252": [2.64, 2.59, 2.22, 1.92, 1.91, 1.74, 1.83], "H251–H252": [0.76, 0.75, 0.98, 2.03, 1.96, 1.73, 2.11]}}, "r²SCAN": {"distance_along_it_angstrom": [0.0, 1.02, 2.07, 3.17, 4.61, 6.26, 7.55], "uncorrected_energy_eV": [0.0, 0.1, 0.69, 0.01, 0.41, 0.22, -0.01], "lengths_angstrom": {"In4–H251": [4.06, 3.7, 3.21, 3.22, 2.64, 2.9, 3.19], "In13–O217": [3.76, 4.04, 4.11, 3.77, 3.5, 3.01, 2.19], "In30–H251": [2.91, 3.12, 2.99, 3.24, 2.53, 1.84, 1.76], "In34–O217": [2.31, 2.3, 2.28, 2.29, 2.44, 2.38, 3.46], "In34–H251": [2.56, 2.49, 2.04, 1.86, 1.75, 1.96, 2.16], "In38–O126": [2.38, 2.62, 2.82, 2.54, 2.51, 2.49, 2.76], "In52–H252": [2.57, 2.54, 2.15, 1.9, 1.78, 1.79, 1.82], "H251–H252": [0.76, 0.75, 1.02, 2.01, 1.81, 1.79, 2.08]}}}, "hydrogen's_vibrations_in_r²SCAN": {"moving_atoms_with_all_others_held": ["H251", "H252"], "harmonic_modes_per_cm": {"start": [216, 371, 469, 594, 669, 4028], "top": ["830i", 593, 721, 910, 942, 967], "end": [545, 627, 667, 800, 1416, 1626], "H₂ in the gas": [4437]}, "zero_point_energy_to_add_eV": {"barrier": {"H": -0.137, "D": -0.097}, "top_over_H₂_in_the_gas": {"H": -0.02, "D": -0.01}, "reverse_barrier": {"H": -0.096, "D": -0.068}, "reaction_energy": {"H": -0.041, "D": -0.029}}}, "rates": {"about": "Estimates as (kT/h) exp(−barrier/kT), with any zero-point term above, and with no entropy or tunnelling. They are for atoms that already lie as at that end, so the supply of a reactant isn't in them. A barrier under 0.15 eV has none, nor has a path with no top between its ends, or an end that is held or that lies over a dip. The isotope ratio is from the harmonic partition functions of the modes above. An error of 0.1 eV is a factor of 18 at 125 °C, and of 6 at 400 °C.", "reverse at 125 °C": {"log10_per_second": {"HSE06": 4.1, "HISS": 2.1, "r²SCAN": 5.1, "r²SCAN+rVV10": 5.1, "RPBE": 6.8}, "spread_in_decades": 4.7, "rate_over_that_with_D_for_every_moving_H": 2.4}, "reverse at 400 °C": {"log10_per_second": {"HSE06": 8.0, "HISS": 6.8, "r²SCAN": 8.6, "r²SCAN+rVV10": 8.6, "RPBE": 9.5}, "spread_in_decades": 2.7, "rate_over_that_with_D_for_every_moving_H": 1.8}}, "electrons_in_HSE06": {"gap of amorphous In₂O₃, eV": 2.04, "start": {"iao_charges": {"H251": 0.09, "H252": -0.05, "In30": 1.16, "In52": 1.15, "In4": 1.16, "In34": 1.19}}, "top": {"iao_charges": {"H251": -0.14, "H252": -0.01, "In30": 1.01, "In52": 1.01, "In4": 1.19, "In34": 1.16}, "localised orbitals over the valence edge of amorphous In₂O₃": [{"eV": 2.11, "spin": "both", "filling": 1.0, "largest_shares": {"H251": 0.16, "H252": 0.16, "In30": 0.09, "In52": 0.08}}]}, "end": {"iao_charges": {"H251": -0.16, "H252": -0.21, "In30": 1.06, "In52": 1.08, "In4": 1.21, "In34": 1.2}, "localised orbitals over the valence edge of amorphous In₂O₃": [{"eV": 0.36, "spin": "both", "filling": 1.0, "largest_shares": {"H251": 0.18, "H252": 0.16, "O217": 0.08, "O226": 0.08}}]}}, "ends_in_HSE06": {"start": [{"atom": "H251", "bonds_angstrom": {"H252": 0.757}}, {"atom": "H252", "bonds_angstrom": {"H251": 0.757}}, {"atom": "In30", "bonds_angstrom": {"O217": 2.021, "O173": 2.05, "O70": 2.112, "O128": 2.159}, "bond_angles_degrees": [85.2, 99.9, 108.8, 113.4, 119.4, 124.3]}, {"atom": "In52", "bonds_angstrom": {"O71": 2.076, "O66": 2.107, "O99": 2.116, "O83": 2.172, "O233": 2.228}}, {"atom": "In4", "bonds_angstrom": {"O66": 2.093, "O85": 2.11, "O79": 2.163, "O69": 2.26, "O70": 2.261}}, {"atom": "In34", "bonds_angstrom": {"O226": 2.055, "O88": 2.069, "O85": 2.279, "O194": 2.279, "O217": 2.296, "O64": 2.484}}], "end": [{"atom": "H251", "bonds_angstrom": {"In30": 1.738}}, {"atom": "H252", "bonds_angstrom": {"In52": 1.829}}, {"atom": "In30", "bonds_angstrom": {"H251": 1.738, "O173": 2.053, "O217": 2.124, "O70": 2.176, "O128": 2.485}}, {"atom": "In52", "bonds_angstrom": {"H252": 1.829, "O71": 2.121, "O83": 2.192, "O99": 2.216, "O233": 2.242, "O66": 2.246}}, {"atom": "In4", "bonds_angstrom": {"O66": 2.093, "O85": 2.121, "O79": 2.171, "O69": 2.191, "O70": 2.233}}, {"atom": "In34", "bonds_angstrom": {"O226": 2.045, "O88": 2.071, "O194": 2.17, "O85": 2.279, "O64": 2.353}}]}, "near_atoms_in_HSE06_angstrom": {"start": {"H252": [0.5, -0.55, 0.02], "H251": [0.41, -1.22, 0.36], "In52": [1.23, 1.45, -1.53], "In30": [0.54, 0.78, 2.44], "In34": [-1.97, -1.65, 1.22], "In41": [-1.35, -1.07, -2.48], "In4": [-1.93, 2.15, 0.12], "O99": [0.57, -0.01, -2.92], "O217": [-0.74, -0.71, 2.91], "O69": [-2.34, 0.87, -1.7], "O85": [-2.83, 0.45, 0.98], "O66": [-0.29, 2.82, -1.0], "O128": [2.49, 0.47, 1.57], "O226": [-0.35, -2.91, 1.13], "O70": [-0.58, 2.49, 1.9], "O58": [0.15, -2.54, -2.16], "O83": [2.99, 0.22, -1.26], "O194": [-2.72, -1.7, -0.94], "O233": [2.14, 2.86, -0.07], "O109": [2.56, -2.56, -0.79], "In32": [2.15, -1.48, -2.58], "In39": [0.54, -3.88, -0.46], "In51": [3.61, -1.16, 0.49], "In49": [-4.07, -0.02, -0.71], "O71": [2.37, 2.56, -2.87], "O173": [1.56, 1.52, 4.05], "In11": [3.9, 1.84, 0.4], "O88": [-3.69, -1.67, 2.37], "O79": [-3.5, 3.63, 0.03], "In5": [3.49, 1.34, 3.38], "O64": [-2.93, -3.94, 1.05], "In45": [2.76, 4.26, -1.64], "In46": [-1.27, -4.58, 2.4], "O61": [4.49, -0.51, 3.44], "O90": [-1.04, 2.16, 5.35], "In13": [-2.95, 0.24, 6.31], "In24": [4.93, -0.24, 5.73], "In42": [-0.29, -4.85, -6.87], "O174": [-4.32, -1.21, 7.28], "O81": [0.4, -5.31, -9.15]}, "top, those over 0.1 Å from the start": {"H252": [0.0, 0.0, 0.0], "H251": [-0.58, -0.75, -0.27], "In52": [1.23, 1.37, -1.24], "In30": [0.63, 0.78, 2.04], "In34": [-1.83, -1.56, 1.18], "In41": [-1.24, -1.0, -2.32], "O217": [-0.65, -0.64, 2.84], "O66": [-0.25, 2.96, -0.94], "O128": [2.74, 0.43, 1.51], "O70": [-0.61, 2.59, 1.93], "O83": [3.14, 0.22, -1.27], "O194": [-2.79, -1.73, -1.01], "O233": [2.22, 2.91, 0.04], "In51": [3.74, -1.18, 0.43], "O71": [2.28, 2.51, -2.75], "O173": [1.57, 1.49, 3.8], "In11": [4.0, 1.86, 0.4], "O88": [-3.58, -1.67, 2.32], "In5": [3.56, 1.26, 3.34], "O61": [4.59, -0.56, 3.45]}, "end, those over 0.1 Å from the start": {"H252": [-0.06, 0.37, -0.64], "H251": [-0.25, -0.44, 1.3], "In52": [1.13, 1.48, -1.47], "In30": [0.3, 0.66, 2.53], "In34": [-2.06, -1.72, 0.98], "In41": [-1.18, -0.79, -2.36], "O99": [0.68, 0.04, -3.1], "O217": [-0.95, -0.27, 3.97], "O69": [-2.4, 1.0, -1.72], "O66": [-0.35, 3.09, -0.95], "O128": [2.54, 0.48, 1.47], "O226": [-0.38, -2.85, 1.28], "O58": [0.18, -2.39, -1.98], "O83": [3.04, 0.42, -1.42], "O194": [-2.74, -1.64, -1.07], "O109": [2.64, -2.36, -0.64], "In32": [2.22, -1.37, -2.46], "In39": [0.52, -3.77, -0.35], "In51": [3.72, -1.2, 0.84], "In49": [-4.11, 0.04, -0.82], "O71": [2.2, 2.66, -2.87], "O173": [1.58, 1.48, 3.9], "In11": [3.84, 1.81, 0.29], "O88": [-3.61, -1.75, 2.35], "In5": [3.52, 1.16, 3.28], "O64": [-2.91, -3.91, 0.93], "O61": [4.51, -0.7, 2.99], "O90": [-1.02, 2.26, 5.24], "In13": [-2.32, 0.43, 5.52], "In24": [5.18, -0.33, 5.97], "In42": [-0.37, -4.75, -6.65], "O174": [-4.49, -1.43, 7.43]}}, "run_times": ["r²SCAN relaxation in our DFT code (250 atoms): 114 s on 16 vCPUs (AMD EPYC).", "r²SCAN single point with a search for lower states in our DFT code, 5 runs (249 to 251 atoms): 163 to 405 s each on 32 vCPUs (AMD EPYC, Intel Xeon).", "sketches of the reaction's routes from a model of springs, 2 runs: 6 to 7 s each on 2 vCPUs (AMD EPYC).", "searches for saddles and their ends with a learned potential, and not DFT, 2 runs (251 atoms): 20 to 43 s each on one shared H100.", "r²SCAN single point in our DFT code, 8 runs (251 atoms): 64 to 147 s each on 16 vCPUs (AMD EPYC, Intel Xeon).", "r²SCAN relaxation of a reaction's end in our DFT code, 17 runs (249 to 251 atoms): 125 to 527 s each on 16 vCPUs (AMD EPYC, Intel Xeon).", "search of the reaction's routes with the learned potential PET-MAD, 2 runs (251 atoms): 767 to 1,463 s each on 16 vCPUs (AMD EPYC, Intel Xeon).", "r²SCAN elastic band in our DFT code, 5 runs (251 atoms): 684 to 1,755 s each on 32 vCPUs (AMD EPYC, Intel Xeon).", "HSE06 relaxation in our DFT code (250 atoms): 29 s on one H200.", "HSE06 single point with a search for lower states in our DFT code, 5 runs (249 to 251 atoms): 55 to 60 s each on one H200.", "HSE06 relaxation of a reaction's end in our DFT code, 3 runs (249 to 251 atoms): 23 to 24 s each on one H200.", "HSE06 elastic band in our DFT code (251 atoms): 177 s on one H200.", "HISS single point with a search for lower states in our DFT code, 5 runs (249 to 251 atoms): 75 to 83 s each on one H200.", "RPBE single point with a search for lower states in our DFT code, 5 runs (249 to 251 atoms): 99 to 264 s each on 32 vCPUs (AMD EPYC, Intel Xeon).", "r²SCAN+rVV10 single point with a search for lower states in our DFT code, 5 runs (249 to 251 atoms): 103 to 492 s each on 32 vCPUs (AMD EPYC).", "r²SCAN displacements of hydrogen in our DFT code, 3 runs (251 atoms): 556 to 1,284 s each on 16 vCPUs (AMD EPYC, Intel Xeon)."]}